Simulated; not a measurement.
{"formula": "LiBaUN3", "space_group": "P2_1/m", "property": "electric field gradients and quadrupole couplings", "method": {"name": "r²SCAN", "program": "dft", "known_error": "In our tests on 74 crystals, 83 quadrupole couplings of various elements lay typically 10% from the measured ones, and within 25% four times in five, though small ones can be far off."}, "notes": ["The gradients are for atoms at rest. Vzz is the tensor's principal value of largest size. A coupling is the size of eQVzz/h, for the isotope's tabulated quadrupole moment Q (Stone, IAEA, INDC(NDS)-0833, 2021). A site's number counts its element's sites in the structure's order. The gradients are calculated with harder PAW data than usual, which can change the gradients at elements other than U by about a tenth.", "Spin–orbit coupling is left out, which can move the gradients at and beside U. In our tests it moved some heavy elements' by next to nothing, and Bi's in Bi₂Se₃ by over half.", "The remaining notes are on the crystal's structure and ground state.", "In our tests against measurement, r²SCAN bound U₂N₃ too strongly, by 0.12 to 0.15 eV per atom, though it had UN's formation energy right.", "The gap in r²SCAN is typically 20 to 30% too narrow, by our tests.", "With spin–orbit coupling a gap in r²SCAN is usually too narrow, so it needn't be nearer the real one than the gap without."], "caution": "Some of these results are doubtful; see the notes after them.", "structure": {"cell": {"a": 7.413, "b": 3.633, "c": 7.481, "beta": 107.86}, "sites": [["Li", "2e", 0.0922, 0.25, 0.0731], ["Ba", "2e", 0.7529, 0.25, 0.2095], ["U", "2e", 0.6587, 0.25, 0.6812], ["N", "2e", 0.3676, 0.25, 0.1514], ["N", "2e", 0.3701, 0.25, 0.5406], ["N", "2e", 0.9366, 0.25, 0.8028]], "relaxed_in": "r²SCAN", "starting_structure": "a calculated one from the Alexandria database"}, "values": {"sites": {"Li": {"Vzz_1e21_V_per_m2": -0.099, "asymmetry": 0.9, "isotope": "7Li", "quadrupole_coupling_size_MHz": 0.095, "highest_NQR_line_MHz": 0.054}, "Ba": {"Vzz_1e21_V_per_m2": -16.3, "asymmetry": 0.2, "isotope": "137Ba", "quadrupole_coupling_size_MHz": 92.9, "highest_NQR_line_MHz": 46.8}, "U": {"Vzz_1e21_V_per_m2": -54.5, "asymmetry": 0.87, "Vzz_axis": "along b"}, "N1": {"Vzz_1e21_V_per_m2": 1.83, "asymmetry": 0.35, "isotope": "14N", "quadrupole_coupling_size_MHz": 0.902, "highest_NQR_line_MHz": 0.756}, "N2": {"Vzz_1e21_V_per_m2": -0.76, "asymmetry": 0.92, "isotope": "14N", "quadrupole_coupling_size_MHz": 0.375, "highest_NQR_line_MHz": 0.367}, "N3": {"Vzz_1e21_V_per_m2": 1.25, "asymmetry": 0.54, "isotope": "14N", "quadrupole_coupling_size_MHz": 0.618, "highest_NQR_line_MHz": 0.547}}}, "ground_state": {"method": "r²SCAN", "program": "dft", "energy_above_hull_meV_per_atom": 61, "magnetic_order": "none"}, "notes_on_the_results": {"notes": ["Where the asymmetry is near 1, Vzz's sign and axis say little.", "The remaining notes are on the crystal's structure and ground state.", "The crystal lies 61 meV per atom above another structure of this formula, one from our own calculations in space group Cmcm."]}, "run_times": {"this_property": ["r²SCAN single point with electric field gradients (12 atoms, 192 k-points, 800 eV cutoff): 2.1 min on 4 vCPUs (Intel Xeon)."]}}